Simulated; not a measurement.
{"formula": "CdGeP2", "space_group": "I-42d", "property": "band gap", "method": {"name": "HSE06, without phonons or spin–orbit coupling, but for the values that name the coupling", "program": "dft", "known_error": "In our tests on 150 semiconductors to which it gave 1 to 4 eV, HSE06 missed the measured gap by 0.3 eV on average, and was up to about 1 eV too narrow in ionic ones."}, "structure": {"cell": {"a": 5.76, "c": 10.828}, "sites": [["Cd", "4a", 0, 0, 0], ["Ge", "4b", 0, 0, 0.5], ["P", "8d", 0.2834, 0.25, 0.125]], "relaxed_in": "r²SCAN", "starting_structure": "a measured one from the Crystallography Open Database"}, "values": {"band_gap_eV": 1.67, "gap_type": "direct", "valence_top_at": "Γ", "conduction_bottom_at": "Γ", "least_direct_gap_eV": 1.67, "band_gap_with_spin_orbit_eV": 1.67}, "measured": ["The measured band gap is 1.7 eV, a direct gap, at room temperature, by electroreflectance, on a single crystal, taken here to be of the form with space group I-42d (Miller, thesis, 1974).", "A measured gap includes the effects of vibrations and of spin–orbit coupling, which usually narrow it, and an optical one is lower again by the exciton's binding. Where the gap is indirect, a value that isn't said to be direct or indirect may be the lowest direct gap.", "Measured: band gap 1.72 eV (chalcopyrite, 300 K, direct, undoped).", "Measured: band gap 1.8 eV (0 K).", "Measured: band gap 1.72 eV (chalcopyrite).", "Measured: band gap 1.8 eV."], "ground_state": {"method": "r²SCAN", "program": "dft", "energy_above_hull_meV_per_atom": 0, "band_gap_eV": 1.25, "magnetic_order": "none"}, "notes_on_the_results": {"notes": ["Spin–orbit coupling doesn't change the gap in r²SCAN on this structure, and so is taken not to change HSE06's."]}, "run_times": {"this_property": ["HSE06 single point with band energies (8 atoms, 75 k-points, bands at 3 k-points): 26 s on 16 vCPUs (AMD EPYC).", "r²SCAN+SOC single point with band energies (8 atoms, 75 k-points, with a search for the band edges): 32 s on 16 vCPUs (AMD EPYC).", "Together these used 15 vCPU-minutes.", "Of these, the runs added for a study of the band edges with spin–orbit coupling used 8.5 vCPU-minutes."]}}